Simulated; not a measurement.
{"formula": "Cs2AgSbCl6", "space_group": "Fm-3m", "property": "an insulator's optical gap, which is its quasiparticle gap less the exciton's binding", "method": {"name": "G₀W₀ with the Bethe–Salpeter equation, starting from the crystal as relaxed in r²SCAN+rVV10", "program": "dft", "as_run": ["Optical gap by G₀W₀ and the Bethe–Salpeter equation, in the DFT code, from r²SCAN's states on its structure from r²SCAN+rVV10. Spin–orbit coupling, phonons and the ions' screening are left out."], "by_quantity": ["optical gap: G₀W₀ and the Bethe–Salpeter equation, for the lowest exciton, which may be dark or indirect; estimated for the indirect exciton, with the direct one at 3.51 eV"], "in_general": "The lowest singlet exciton's binding energy is taken off G₀W₀'s gap from r²SCAN. Spin–orbit coupling, phonons and the ions' screening are left out. The result missed 45 measured optical gaps above 3 eV by 0.4 eV on average, against HSE06's 0.8. It averaged 0.3 eV too low above 5 eV. Those tests extrapolated the basis, where this calculation takes the DFT code's correction for it, and their errors needn't hold where compact d or f levels form a band edge. The DFT code calculates the quasiparticle levels and solves the equation. Our own scripts extrapolate both in k-points, apply the DFT code's correction for the incomplete basis, subtract the binding from the gap, and use the Wannier–Mott formula for an exciton that is too wide.", "caveats": ["No parameter was fitted to measurement, but r²SCAN is G₀W₀'s usual start here because it came nearest to measured gaps in tests, which may have included this crystal."]}, "notes": ["Optical gap by G₀W₀ and the Bethe–Salpeter equation, in the DFT code, from r²SCAN's states on its structure from r²SCAN+rVV10. Spin–orbit coupling, phonons and the ions' screening are left out."], "caution": "Some of these results are doubtful; see the notes after them.", "values": {"optical_gap_by_G₀W₀_and_the_Bethe–Salpeter_equation_in_eV": "2.47 (estimated for the indirect exciton, with the direct one at 3.51 eV)", "energy_of_the_lowest_direct_exciton_by_G₀W₀_and_the_Bethe–Salpeter_equation_in_eV": 3.51, "excess_of_the_least_direct_gap_over_the_band_gap_by_G₀W₀_before_the_exciton_in_eV": 1.03, "binding_energy_of_the_exciton_that_the_optical_gap_counts_in_eV": 0.47, "band_gap_by_G₀W₀_before_the_exciton_in_eV": 2.94, "is_found_to_have_a_dark_or_weak_lowest_exciton_with_no_bright_line_within_0.4_eV_(counted_as_no_if_its_brightness_isn't_calculated)": false}, "structure": {"cell": {"a": 10.616}, "sites": [["Cs", "8c", 0.25, 0.25, 0.25], ["Ag", "4a", 0, 0, 0], ["Sb", "4b", 0.5, 0.5, 0.5], ["Cl", "24e", 0.2512, 0, 0]], "relaxed_in": "r²SCAN+rVV10", "starting_structure": "a measured one from the Crystallography Open Database"}, "notes_on_the_results": {"notes": ["Band gap by G₀W₀: 2.94 eV, indirect, from X to L. The least direct gap is 3.98 eV, at a point near k = (0.78, 0.44, 0.22). Here k is in the reciprocal axes of the conventional cell.", "On r²SCAN's bands, all moved by one shift, the equation binds the lowest singlet exciton by 0.47 eV below the least direct gap, with an electronic permittivity of 3.89 in the random-phase approximation, after numerical corrections to the 0.41 and 0.42 eV that meshes of 125 and 216 k-points give. G₀W₀'s own levels, by a run on a coarse mesh, hardly change that.", "The lowest singlet (2 states alike) is dark, with an oscillator strength under 0.0001 per nm³. It sets the optical gap all the same, since it can still absorb a little, by itself or with a phonon. Where the first bright line lies isn't settled.", "Optical gap: 2.47 eV, with a numerical error of about 0.25 eV. That error's share from the basis isn't measured for this crystal, but is taken as 40% of G₀W₀'s correction for it, and at least 0.25 eV. The optical gap is an estimate of the indirect exciton's energy. Only the direct exciton is calculated, which lies at 3.51 eV, and the indirect one is taken to be bound as strongly. A compact exciton gains less from an indirect gap, so the real edge may lie somewhat higher. Light makes an indirect exciton only with a phonon, so absorption begins weakly.", "The compact d levels of Ag converge very slowly with the basis in GW, so where they form a band edge, the gap rests on the DFT code's correction for that basis, and may be off by a few tenths of an eV. Spin–orbit coupling narrows r²SCAN's gap by 0.04 eV, which isn't included."], "on_the_method": {"caveats": ["The optical gap is an estimate of the indirect exciton's energy.", "The compact d levels of Ag converge very slowly with the basis in GW, so where they form a band edge, the gap rests on the DFT code's correction for that basis, and may be off by a few tenths of an eV."], "uncertainty_of_the_calculation": {"optical gap": "0.25 eV"}}}, "run_times": {"this_calculation": ["G₀W₀@r²SCAN quasiparticle energies with their ground state, 2 runs (10 atoms, 726 bands, 100 eV screening cutoff): 13 s (2×2×2 k-mesh) and 27 s (16 k-points) on 4 vCPUs.", "G₀W₀@r²SCAN quasiparticle energies without the basis correction, with their ground state (10 atoms, 16 k-points, 726 bands, 100 eV screening cutoff): 28 s on 4 vCPUs (Intel Xeon).", "G₀W₀@r²SCAN quasiparticle energies with the basis correction, with their ground state (10 atoms, 16 k-points, 405 bands, 101 eV screening cutoff): 24 s on 4 vCPUs (Intel Xeon).", "r²SCAN+rVV10 single point with band energies (10 atoms, 3×3×3 k-mesh, bands at 1 k-point): 6 s on 4 vCPUs (Intel Xeon).", "r²SCAN single point, 2 runs (10 atoms): 5 s (3×3×3 k-mesh) and 6 s (5×5×5 k-mesh) on 4 vCPUs (AMD EPYC).", "r²SCAN single point with band energies, 6 runs (10 atoms): from 6 s (5×5×5 k-mesh, bands at 1 k-point) to 16 s (5×5×5 k-mesh, bands at 8 k-points) on 4 vCPUs, summing to 56 s.", "r²SCAN DFPT permittivity and Born charges with their ground state (10 atoms, 4×4×4 k-mesh, 4×4×4 k-mesh for the field's response in a reduced basis, 8×8×8 k-mesh for the sum of the electric susceptibility): 64 s on 16 vCPUs (Intel Xeon).", "BSE@r²SCAN singlet and triplet excitons with their ground state and RPA screening, 5 runs (10 atoms): from 10 s (16 k-points, 10 valence and 3 conduction bands, 240 empty bands in the screening, 50 eV screening cutoff) to 2.5 min (6×6×6 k-mesh, 10 valence and 3 conduction bands, 240 empty bands in the screening, 50 eV screening cutoff) on 16 vCPUs, summing to 4.2 min.", "BSE@G₀W₀@r²SCAN singlet exciton with its quasiparticle energies and ground state (10 atoms, 16 k-points, 10 valence and 3 conduction bands, 679 empty bands in the screening, 100 eV screening cutoff): 45 s on 16 vCPUs (Intel Xeon).", "r²SCAN+SOC single point with band energies (10 atoms, 3×3×3 k-mesh, with a search for the band edges over many further k-points): 11 s on 16 vCPUs (Intel Xeon).", "Together these used 1.8 vCPU-hours."]}}